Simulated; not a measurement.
{"material": "amorphous Fe₇₆B₁₄Zr₁₀", "nominal_atomic_percent": {"B": 14.0, "Fe": 76.0, "Zr": 10.0}, "how_its_cells_were_made": "The learned potential PET-OMat-S 1.0 cooled 4 melts of about 100 atoms (starting temperature 2600 to 3300 K) at 73 to 91 K/ps, with its pressure corrected to DFT's, to 45% of their starting temperature, and then to 300 K in a few ps. VASP, in r²SCAN at one k-point, with collinear spin from a ferromagnetic start, then relaxed each glass's atoms and volume at 0 K. So fast a quench leaves more disorder than a real glass has, and the composition may really crystallise or unmix.", "cell": "Number 3 of 4. One cell's values scatter about the glass's.", "atoms_in_the_cell": {"B": 14, "Fe": 76, "Zr": 10}, "structure": {"method": "A learned potential's quench, relaxed in r²SCAN by VASP.", "cubic_cell_side_angstrom": 10.644, "positions_angstrom": {"B": [[5.86, 3.59, 8.26], [4.37, 9.78, 0.13], [7.67, 9.26, 0.99], [0.85, 1.43, 5.78], [5.05, 4.28, 5.25], [0.33, 3.09, 3.17], [3.81, 6.81, 7.86], [1.22, 8.46, 3.78], [6.09, 6.31, 2.27], [0.18, 7.09, 4.19], [7.83, 1.41, 3.33], [7.71, 6.54, 6.18], [0.48, 8.63, 10.04], [0.94, 9.45, 6.89]], "Fe": [[6.6, 3.61, 3.92], [6.41, 6.18, 4.55], [4.25, 2.65, 3.93], [4.11, 10.34, 8.7], [0.04, 2.12, 1.35], [10.44, 5.15, 3.14], [0.85, 10.33, 2.91], [3.61, 8.76, 6.85], [1.9, 8.14, 8.44], [6.04, 1.11, 4.39], [10.03, 8.5, 7.76], [0.48, 2.15, 7.71], [1.7, 7.18, 0.32], [4.78, 1.18, 10.52], [7.19, 8.1, 2.86], [1.72, 1.7, 9.78], [0.89, 5.38, 5.24], [9.42, 4.89, 0.91], [6.67, 2.14, 1.8], [5.79, 7.03, 7.01], [8.65, 4.77, 5.16], [9.78, 6.58, 6.49], [3.85, 2.18, 8.28], [4.4, 0.5, 6.25], [4.53, 5.01, 3.23], [6.66, 4.75, 6.65], [8.15, 2.28, 5.22], [2.34, 9.87, 10.07], [8.05, 10.13, 4.22], [5.61, 2.61, 6.36], [4.21, 4.69, 7.55], [7.98, 8.68, 6.2], [1.64, 10.32, 5.17], [5.67, 9.09, 4.99], [9.07, 9.13, 10.16], [5.45, 8.1, 1.06], [4.27, 5.97, 0.96], [3.2, 8.74, 4.45], [8.87, 0.36, 1.71], [6.27, 2.97, 10.09], [7.4, 0.69, 10.46], [7.84, 7.36, 8.22], [8.47, 2.8, 0.37], [4.06, 3.84, 9.99], [2.17, 4.09, 3.46], [4.52, 3.22, 1.6], [1.35, 7.76, 5.82], [9.94, 1.07, 3.97], [10.53, 3.14, 5.18], [8.74, 7.16, 4.38], [8.03, 5.64, 2.76], [2.07, 6.5, 3.17], [7.93, 4.76, 9.33], [6.64, 4.48, 1.2], [6.05, 1.08, 8.4], [1.82, 5.87, 7.34], [10.15, 9.04, 5.0], [1.73, 1.74, 3.9], [0.37, 10.31, 8.74], [10.39, 4.37, 7.25], [9.74, 1.14, 9.87], [2.92, 5.94, 9.48], [10.34, 3.52, 9.72], [2.14, 0.45, 7.4], [9.82, 0.32, 6.49], [0.42, 10.37, 0.64], [6.3, 9.39, 9.84], [4.76, 7.51, 3.24], [8.18, 10.19, 8.3], [4.26, 7.97, 9.58], [3.74, 0.27, 3.93], [8.87, 3.21, 2.86], [5.93, 9.33, 7.48], [7.11, 0.41, 6.33], [5.6, 5.72, 9.17], [1.86, 3.92, 8.67]], "Zr": [[1.69, 4.44, 0.89], [2.77, 1.27, 1.55], [8.25, 2.49, 7.99], [5.79, 10.41, 2.12], [2.64, 3.2, 6.04], [3.71, 6.32, 5.42], [2.87, 8.78, 1.82], [10.46, 6.28, 9.36], [7.55, 6.88, 0.26], [10.13, 7.95, 1.94]]}}, "density": {"method": "The volume that VASP's r²SCAN gave after the learned potential's quench.", "known_error": "Against 31 measured amorphous metals it was 3% high on average, and its root-mean-square error in a change was 9%.", "g_per_cm3": 7.31}}